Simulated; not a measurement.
{"formula": "Y6Fe2Zn", "space_group": "Immm", "property": "magnetic ground state among collinear orders", "method": {"name": "r²SCAN", "program": "dft", "known_error": "On metals of V to Ni other than oxides and halides in our tests, it told rightly whether a magnet has a net moment or is an antiferromagnet in 82 of 96, made strong magnets' net moments 14% too large on average, and gave moments to 13 of 22 that have no magnetic order. Its competing phases and elements may have used any of our builds. Put on one zero, their energies agreed within 0.13 meV per atom in nine of ten, but about one magnetic run in fifty ended in another state."}, "notes": ["The moments are spins alone, and a site's is that within a sphere whose radius is about 0.4 of its atom's shortest bond.", "A label such as Y1 counts that element's sites, in the structure's order.", "r²SCAN puts the magnetic metals Cr, Fe and Co too low in energy beside many of their compounds, so one that has been made can seem unstable, most of all where that element is among its competing phases.", "Plain r²SCAN's moments in the antiferromagnetic metals that we tested were about right where the measured ones are large, but 1 to 2 μB too high where those are about 2 μB or less. Plain r²SCAN also gives moments, small or large, to many metals that have no magnetic order."], "caution": "Some of these results are doubtful; see the notes after them.", "structure": {"cell": {"a": 9.58, "b": 9.543, "c": 10.047}, "sites": [["Y", "8l", 0, 0.303, 0.2379], ["Y", "8m", 0.202, 0, 0.1821], ["Y", "8n", 0.2751, 0.3187, 0], ["Fe", "4g", 0, 0.1217, 0], ["Fe", "4i", 0, 0, 0.3908], ["Zn", "2b", 0, 0.5, 0.5], ["Zn", "2d", 0.5, 0, 0.5]], "relaxed_in": "r²SCAN", "starting_structure": "a calculated one from the Alexandria database"}, "values": {"magnetic_order": "antiferromagnetic", "kind_of_order_is_decided_in_this_method": false, "net_moment_μB_per_formula_unit": 0.0, "site_moments_μB": {"Y1": [0.22, -0.22], "Y2": [0.2, -0.2], "Y3": [0.11, -0.11], "Fe1": [2.41, -2.41], "Fe2": [2.25, -2.25], "Zn2": [0.04, -0.04]}, "list_of_orders": [{"order": "parallel spins", "energy_meV_per_magnetic_atom": 0}, {"order": "spins opposed in none of the Fe2–Fe2 pairs at 2.22 Å, none of the Fe1–Fe2 pairs at 4.03 Å and half at 6.13 Å", "energy_meV_per_magnetic_atom": 7.1}, {"order": "the ground state's order (spins opposed in none of the Fe2–Fe2 pairs at 2.22 Å, none of the Fe1–Fe2 pairs at 4.03 Å and all at 6.13 Å)", "energy_meV_per_magnetic_atom": 7.5}, {"order": "spins opposed in all of the Fe2–Fe2 pairs at 2.22 Å, none of the Fe1–Fe2 pairs at 4.03 Å and half at 6.13 Å", "energy_meV_per_magnetic_atom": 160}]}, "ground_state": {"method": "r²SCAN", "program": "dft", "energy_above_hull_meV_per_atom": 69}, "notes_on_the_results": {"notes": ["By their coarse meshes of k-points, the list's energies can be several meV off.", "The magnetic order is undecided, since the lowest states are too close to rank with confidence. One of them has a net moment of 2.3 μB per formula unit, and the values are for another. Spins are parallel out to 4.09 Å, and opposed in all of the Fe1–Fe2 pairs at 6.10 Å and in none at 6.23 Å. The spins form alternating (100) layers, 4.8 Å apart.", "This is the lowest state found from 24 collinear starts. The list's distances and energies, per Fe, are from rougher runs with fewer k-points, on the structure relaxed from parallel spins. With the two compared states relaxed and with the full k-points, this state lies 2.9 meV per Fe below parallel spins. The list leaves out further states, from +66 up.", "This order ends lower than in the list, after a relaxation that strains the crystal by up to 1.1%."]}}